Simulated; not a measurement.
{"formula": "YTaON2", "space_group": "P1", "property": "effective masses", "method": {"name": "r²SCAN without spin–orbit coupling or phonons, as the bare bands' conductivity masses, averaged over each edge's carriers at 300 K", "program": "The DFT code and BoltzTraP2 26.3.1", "known_error": "We have no test on bands as narrow as its holes', whose masses depend strongly on the functional, and whose real carriers often hop as small polarons, while in our tests the electrons' masses of 12 semiconductors were 8% off HSE06's."}, "notes": ["A carrier's mass is the harmonic mean over directions.", "The distance to the next band is the least at one k-point, among the states within 0.1 eV of the edge.", "Spin–orbit coupling on its heavy atoms can change the masses markedly.", "Coordinates of k are in the reciprocal axes of the conventional cell.", "The remaining notes are on the crystal's structure and ground state.", "The gap in r²SCAN is typically 20 to 30% too narrow, by our tests."], "structure": {"cell": {"a": 5.502, "b": 9.723, "c": 9.725, "alpha": 71.82, "beta": 90, "gamma": 90.01}, "sites": [["Y", "1a", 0, 0, 0], ["Y", "1a", 0.0026, 0.4986, 0.5035], ["Y", "1a", 0.4644, 0.2557, 0.7421], ["Y", "1a", 0.4731, 0.7609, 0.2452], ["Y", "1a", 0.4958, 0.0633, 0.437], ["Y", "1a", 0.506, 0.5645, 0.9366], ["Y", "1a", 0.9655, 0.3075, 0.1937], ["Y", "1a", 0.9724, 0.8047, 0.6988], ["Ta", "1a", 0.004, 0.4157, 0.8454], ["Ta", "1a", 0.0049, 0.6509, 0.0967], ["Ta", "1a", 0.4647, 0.1511, 0.0895], ["Ta", "1a", 0.4957, 0.4221, 0.334], ["Ta", "1a", 0.5031, 0.6578, 0.5873], ["Ta", "1a", 0.5025, 0.9076, 0.8532], ["Ta", "1a", 0.9617, 0.1513, 0.5873], ["Ta", "1a", 0.9949, 0.8968, 0.3596], ["O", "1a", 0.1743, 0.0446, 0.774], ["O", "1a", 0.2683, 0.2867, 0.5303], ["O", "1a", 0.3648, 0.2646, 0.2446], ["O", "1a", 0.3684, 0.7667, 0.7415], ["O", "1a", 0.6758, 0.3366, 0.9852], ["O", "1a", 0.7688, 0.093, 0.2254], ["O", "1a", 0.8665, 0.3007, 0.7064], ["O", "1a", 0.8666, 0.8097, 0.2005], ["N", "1a", 0.082, 0.0162, 0.4899], ["N", "1a", 0.0848, 0.5175, 0.9878], ["N", "1a", 0.1742, 0.536, 0.2758], ["N", "1a", 0.1738, 0.73, 0.4682], ["N", "1a", 0.1768, 0.2312, 0.9699], ["N", "1a", 0.2716, 0.7918, 0.0202], ["N", "1a", 0.2745, 0.9855, 0.2174], ["N", "1a", 0.2759, 0.4814, 0.7196], ["N", "1a", 0.5826, 0.5486, 0.4547], ["N", "1a", 0.5841, 0.0535, 0.9542], ["N", "1a", 0.6732, 0.838, 0.4714], ["N", "1a", 0.6737, 0.0322, 0.6683], ["N", "1a", 0.6754, 0.5311, 0.1677], ["N", "1a", 0.7739, 0.279, 0.4213], ["N", "1a", 0.773, 0.5824, 0.7276], ["N", "1a", 0.7748, 0.7826, 0.9206]], "relaxed_in": "r²SCAN", "starting_structure": "a calculated one from the Open Quantum Materials Database"}, "values": {"electron_mass_mₑ": 0.62, "electron_masses_by_direction_mₑ": {"at 16° from [1−11]": 0.5, "at 16° from [011]": 0.58, "at 24° from the normal to the bc plane": 0.89}, "electron_density_of_states_mass_mₑ": 0.6, "effective_density_of_conduction_states_at_300_K_per_cm3": 1.2e+19, "conduction_bottom_at": "Γ", "distance_to_the_next_conduction_band_eV": 0.12, "hole_mass_mₑ": 4.3, "hole_masses_by_direction_mₑ": {"at 3° from the normal to the bc plane": 2.2, "at 7° from [01−1]": 5.6, "at 8° from [011]": 17}, "hole_density_of_states_mass_mₑ": 6.0, "effective_density_of_valence_states_at_300_K_per_cm3": 3.7e+20, "valence_top_at": "zone-boundary point k = (0, 0, 0.5)", "distance_to_the_next_valence_band_eV": 0.03}, "ground_state": {"method": "r²SCAN", "program": "dft", "energy_above_hull_meV_per_atom": 3, "magnetic_order": "none"}, "run_times": {"this_property": ["r²SCAN single point with band energies, 5 runs (40 atoms, 16 k-points): from 41 s (bands at 61 k-points) to 2.8 min (bands at 320 k-points) on 16 vCPUs (AMD EPYC), summing to 10 min.", "BoltzTraP2, band interpolation and Boltzmann transport (40 atoms, 11 bands, 597 irreducible k-points): 6 s on 4 vCPUs (AMD EPYC).", "Together these used 2.7 vCPU-hours."]}}